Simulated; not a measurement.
{"formula": "ZrMoSb4", "space_group": "Cm", "property": "optical response and colour of a metal", "method": {"name": "r²SCAN", "program": "dft", "known_error": "In our tests on 21 metals, its reflectance near 633 nm missed the measured one by 4 percentage points in the median, but by 19 to 28 in copper, TiN and AuAl₂, and in an earlier test by 38 in VN."}, "notes": ["The spectrum is that of independent particles, without local fields or spin–orbit coupling. The free electrons' damping isn't calculated, but taken as 0.1 eV. The transitions between bands are smeared by 0.1 eV, and their lifetimes, which would smooth peaks and dips, are left out.", "A reflectance is a flat surface's at normal incidence, and the colour is that of its mirror reflection in daylight. They and ε are means over polarisations. The film is free-standing and has that mean ε, and the sunlight is AM1.5G. The sphere is far smaller than the wavelength, and a value for a range is a mean over photon energy."], "caution": "The crystal's structure or ground state is in some doubt; see the notes after the results.", "structure": {"cell": {"a": 10.334, "b": 3.666, "c": 8.505, "beta": 119.39}, "sites": [["Zr", "2a", 0, 0, 0], ["Mo", "2a", 0.3046, 0, 0.3849], ["Sb", "2a", 0.2918, 0, 0.7124], ["Sb", "2a", 0.5614, 0, 0.309], ["Sb", "2a", 0.7586, 0, 0.1026], ["Sb", "2a", 0.9943, 0, 0.6437]], "relaxed_in": "r²SCAN", "starting_structure": "a calculated one, made by putting other elements into a structure from the Materials Project or the Crystallography Open Database and relaxing it with the learned potential PET-OMat"}, "values": {"unscreened_plasma_energy_of_free_electrons_eV": null, "polarisation_of_plasmon_and_onset": "none, as they are those of the mean ε", "lowest_plasmon_eV": null, "interband_onset_eV": null, "reflectance_percent": {"450 nm": 51, "550 nm": 51, "633 nm": 52, "650 nm": 52}, "permittivity_at_633_nm": {"ε1": 14, "ε2": 24}, "interband_ε2": {"0.5 eV": 26, "0.75 eV": 20, "1 eV": 17, "1.25 eV": 20, "1.5 eV": 22, "2 eV": 23, "3 eV": 20, "5 eV": 14}, "colour_CIELAB": {"L*": 76, "a*": 0, "b*": 0, "C*": 0}, "sunlight_absorbed_by_an_opaque_piece_percent": 49, "daylight_through_a_10_nm_film_percent": 18, "width_of_hyperbolic_range_eV": 0.0, "absorption_of_a_small_sphere_in_water_um2_per_um3": {"400 to 700 nm": 8.5, "700 to 1350 nm": 2.6}, "mean_interband_ε2_from_800_to_2500_nm": 20}, "ground_state": {"method": "r²SCAN", "program": "dft", "energy_above_hull_meV_per_atom": 18, "magnetic_order": "none"}, "notes_on_the_results": {"notes": ["In this method it is a semimetal, whose few free carriers depend on how the Fermi level is smeared. Their plasma energy comes out about 0.7 eV (0.9 nearly perpendicular to the ab plane, 0.6 along b and 0.5 at 4° from a), which is too rough to count as a value, and the plasmon gets none either.", "Up to 8 eV, the mean ε₂ of the transitions between bands has a local peak of 26 at 1.8 eV. It is already over 1 at 0.3 eV, the lowest energy that is looked at, so no onset is given.", "At 633 nm, depending on the polarisation, the reflectance runs from 49 to 56%, a contrast of 8 points by the unrounded values.", "The absorption of a small sphere of it in water has no strong, clear peak between 0.5 and 5 eV, but rises to 37 μm² per μm³ by 5 eV. The sphere's plasmon needs ε₁ near −3.5 and a small ε₂.", "From 3.71 eV to 4.35 eV, ε₁ is negative for one polarisation and positive for another. But to count as hyperbolic it has to be larger in size than ε₂ in both, and no such range is 0.05 eV wide. Within that stretch it comes nearest at 3.87 eV, where ε is −2.3 + 21i at 7° from a and 2.0 + 19i nearly perpendicular to the ab plane.", "The remaining notes are on the crystal's structure and ground state.", "The ground state's bands, in r²SCAN, touch or overlap only slightly, and that functional can close a real gap."]}, "run_times": {"this_property": ["r²SCAN single point with independent-particle optics (6 atoms, 432 k-points, 216-point k-mesh for the optics, 93 bands, k·p interpolation between the k-points): 1.8 min on 4 vCPUs (AMD EPYC)."]}}